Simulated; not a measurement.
{"material": "amorphous Hf₉₁Sc₉ oxynitride with 7% N", "nominal_atomic_percent": {"Hf": 31.5, "N": 4.58, "O": 60.81, "Sc": 3.12}, "how_its_cells_were_made": "The learned potential PET-MAD-S 1.6 cooled 6 melts of about 101 atoms (starting temperature 4000 to 4500 K) at 88 to 290 K/ps, with its pressure corrected to DFT's, to 45% of their starting temperature, and then to 300 K in a few ps. VASP, in r²SCAN+rVV10 without spin, then relaxed each glass's atoms and volume at 0 K. Springs kept the hot anions from pairing. So fast a quench leaves more disorder than a real glass has, and the composition may really crystallise or unmix.", "cell": "Number 4 of 6. One cell's values scatter about the glass's.", "atoms_in_the_cell": {"Hf": 32, "N": 5, "O": 61, "Sc": 3}, "structure": {"method": "A learned potential's quench, last relaxed in r²SCAN+rVV10 by our DFT code.", "cubic_cell_side_angstrom": 10.755, "positions_angstrom": {"Hf": [[8.96, 3.58, 0.01], [3.31, 1.97, 6.01], [4.06, 3.41, 8.91], [3.75, 5.33, 4.06], [5.47, 5.47, 6.99], [0.8, 6.0, 9.52], [6.07, 3.26, 1.51], [10.41, 1.12, 2.5], [8.2, 6.81, 0.67], [6.12, 1.12, 7.68], [3.06, 10.0, 7.69], [8.8, 3.65, 6.75], [2.34, 7.31, 6.19], [2.24, 9.72, 3.7], [0.14, 1.12, 5.71], [5.39, 8.58, 6.06], [1.13, 7.08, 2.31], [0.97, 4.32, 6.61], [6.9, 5.77, 3.44], [3.64, 5.56, 0.71], [7.69, 0.36, 4.38], [5.3, 8.19, 9.25], [1.38, 3.11, 0.33], [9.57, 4.44, 3.4], [10.3, 9.27, 0.49], [6.12, 3.02, 5.13], [7.55, 0.06, 0.16], [4.1, 0.65, 10.62], [9.71, 1.28, 8.63], [5.4, 8.72, 1.67], [8.4, 8.14, 4.95], [8.4, 6.52, 8.29]], "N": [[5.67, 9.84, 0.02], [10.52, 2.53, 7.17], [7.9, 4.72, 1.84], [5.33, 3.25, 7.09], [9.37, 0.17, 1.19]], "O": [[4.53, 5.43, 8.66], [3.81, 8.03, 7.72], [10.13, 7.5, 9.34], [9.36, 1.62, 4.23], [4.22, 6.71, 5.64], [10.52, 2.19, 10.21], [7.46, 5.13, 7.22], [8.79, 6.47, 3.89], [6.3, 7.35, 7.41], [6.49, 10.18, 2.85], [3.22, 6.62, 2.58], [6.75, 7.26, 2.0], [10.05, 5.13, 7.89], [8.44, 2.92, 8.79], [2.46, 4.58, 9.96], [10.57, 10.24, 9.46], [0.68, 0.12, 3.98], [0.01, 4.64, 10.71], [1.51, 7.91, 4.32], [3.53, 9.26, 5.46], [8.39, 5.36, 10.02], [8.31, 8.9, 0.32], [7.82, 4.06, 4.66], [10.14, 4.42, 5.35], [2.62, 3.38, 7.35], [1.4, 8.8, 7.21], [1.52, 1.53, 1.72], [5.34, 1.03, 5.4], [3.86, 9.73, 2.43], [1.9, 0.53, 6.52], [5.41, 9.87, 7.78], [6.53, 2.06, 3.32], [5.62, 5.01, 4.92], [1.47, 2.71, 5.0], [2.11, 5.39, 5.21], [9.01, 9.69, 3.97], [9.82, 10.7, 6.92], [7.48, 2.17, 0.58], [7.09, 7.35, 9.68], [4.01, 3.24, 4.36], [7.59, 1.88, 6.25], [7.11, 9.72, 5.71], [4.57, 1.72, 1.6], [5.17, 4.95, 2.45], [2.8, 2.09, 10.04], [3.12, 9.95, 9.65], [3.11, 0.85, 4.09], [10.13, 3.06, 1.96], [4.95, 4.05, 0.04], [0.44, 5.41, 2.97], [2.59, 4.06, 1.85], [1.64, 6.06, 7.64], [3.99, 1.09, 7.69], [6.48, 7.54, 4.59], [4.61, 7.35, 0.23], [1.84, 6.75, 0.36], [1.09, 9.18, 1.94], [5.42, 1.7, 9.55], [10.05, 7.32, 1.32], [7.78, 0.36, 8.95], [9.1, 7.79, 6.8]], "Sc": [[2.42, 2.55, 3.19], [4.93, 0.67, 3.29], [10.36, 9.02, 7.88]]}}, "density": {"method": "The volume that VASP's r²SCAN+rVV10 gave after the learned potential's quench.", "known_error": "It was 4% from the measured density (root mean square) in 45 oxide glasses and dense films.", "g_per_cm3": 9.2}, "thermal_conductivity": {"method": "Calculated by the harmonic theory of Allen and Feldman, in r²SCAN+rVV10 without spin, by our plane-wave PAW DFT code. That relaxed the cell's atoms again at its volume, to 0.003 eV/Å, and found its force constants by perturbation theory, at 500 eV and Γ. They were interpolated to 4×4×4 wavevectors, with the long-ranged forces of the Born charges. A mode's diffusivity sums its couplings to the others by the heat flux, and we gave that sum's delta function a Gaussian's standard deviation of 1.1 meV, which is four spacings of the lower half of the modes. The modes have Bose–Einstein statistics, and the structure is frozen at every temperature. Anharmonicity, the long free paths of sound waves, any electrons' heat and a film's interfaces are left out.", "known_error": "It usually reads low, and it failed its check on films. For about 55 bulk oxide glasses at room temperature, it gave a median 0.8 of the measured value, and 0.65 to 1.1 for eight in ten. About a quarter of those were measured as diffusivities, which we multiplied by our own heat capacities. For 19 oxide and nitride films the median was 0.8 too, but that range was 0.5 to 1.6, and it predicted the changes between one laboratory's films no better than assuming none. In–Zn and In–Ga–Zn oxides read 0.45 to 0.75, and no oxide of Hf or Zr could be checked. Other temperatures are nearly unchecked, and the cold values can be much lower still, as Si₃N₄'s was at 100 K.", "at_300_k_w_per_m_k": 0.833, "along_x_y_and_z_at_300_k_w_per_m_k": [0.824, 0.852, 0.822], "by_temperature_w_per_m_k": {"100 K": 0.399, "150 K": 0.555, "200 K": 0.677, "250 K": 0.767, "300 K": 0.833, "400 K": 0.915, "500 K": 0.961, "600 K": 0.989}}, "dielectric_response": {"method": "Perturbation theory in r²SCAN+rVV10 by our DFT code, on a shifted 2×2×2 mesh, with the ions' part from the harmonic modes at Γ. One soft mode can dominate that part in a cell.", "known_error": "These weren't themselves checked against measurements. In 356 oxide cells both constants were a median 2% above those of a method in VASP, whose static constant erred by about 25% against measured oxides. That one was 1.6 to 1.8 times too high for five of nine films with much La or Zr, and only 0.4 to 0.6 of the four highest measured constants, those of Nb₂O₅, SrTa₂O₆, LaLuO₃ and a bismuth borate.", "electronic_dielectric_constant": 4.65, "static_dielectric_constant": 20.8, "mean_born_charges_e": {"Hf": 4.95, "N": -3.11, "O": -2.52, "Sc": 3.71}}, "notes_on_the_results": {"remarks": ["2 of the 6 melts showed Bragg peaks at first, and ended amorphous only when cooled again, faster."]}, "run_times": ["r²SCAN+rVV10 relaxation, perturbation theory with a field and Allen–Feldman sums in our DFT code (101 atoms): 847 s on 16 vCPUs (AMD EPYC)."]}